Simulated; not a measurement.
{"formula": "AgCr2Te4", "space_group": "Fd-3m", "property": "electric field gradients and quadrupole couplings", "method": {"name": "r²SCAN+rVV10", "program": "dft", "known_error": "In our tests on 74 crystals, none a known magnet or with a U, 83 quadrupole couplings lay typically 10% from the measured ones, but small ones can be far off, and in four salts with nearly degenerate d orbitals Fe's Mössbauer splittings were mostly 1.6 to 3 times too large."}, "notes": ["The gradients are for atoms at rest. Vzz is the tensor's principal value of largest size. A coupling is the size of eQVzz/h, for the isotope's tabulated quadrupole moment Q (Stone, IAEA, INDC(NDS)-0833, 2021).", "Spin–orbit coupling is left out, which can move the gradients at and beside Te. In our tests it moved some heavy elements' by next to nothing, and Bi's in Bi₂Se₃ by over half.", "The gradients are those of the magnetic state, whose order, uneven filling of the orbitals or slight distortion can give a site a gradient or an asymmetry that the structure's symmetry forbids. Where it makes a site's atoms differ, the largest is given. An NQR line leaves out the hyperfine field of that order, which would split it.", "The remaining notes are on the crystal's structure and ground state.", "r²SCAN+rVV10 can give a metal moments that are too large, or that the real one lacks, and can choose the wrong order."], "caution": "Some of these results are doubtful; see the notes after them.", "values": {"sites": {"Ag": {"Vzz_1e21_V_per_m2": 0.0}, "Cr": {"Vzz_1e21_V_per_m2": -0.43, "asymmetry": 0.0, "Vzz_axis": "along ⟨111⟩", "isotope": "53Cr", "quadrupole_coupling_size_MHz": 1.56, "highest_NQR_line_MHz": 0.779}, "Te": {"Vzz_1e21_V_per_m2": 5.03, "asymmetry": 0.0}}}, "structure": {"origin_choice": 2, "cell": {"a": 11.422}, "sites": [["Ag", "8a", 0.125, 0.125, 0.125], ["Cr", "16d", 0.5, 0.5, 0.5], ["Te", "32e", 0.2618, 0.2618, 0.2618]], "relaxed_in": "r²SCAN+rVV10", "starting_structure": "a measured one from the Crystallography Open Database"}, "ground_state": {"method": "r²SCAN+rVV10", "program": "dft", "energy_above_hull_meV_per_atom": 0, "magnetic_order": "ferromagnetic"}, "notes_on_the_results": {"notes": ["At Cr, a coarser mesh of k-points changes the gradient by 5%.", "Among the atoms of Cr, Vzz lies along 4 different directions.", "By Löwdin's projections, Cr's d orbitals hold 4.88 electrons, and dxy + dx²−y² − (dxz + dyz)/2 − dz² is −0.02, with z along the axis of Vzz. These counts move charge from anions to cations, so they compare only between sites with like neighbours, and to about 0.03 electron. A positive imbalance makes Vzz more positive, but uneven p orbitals, which aren't counted, often outweigh it.", "At Te, a coarser mesh of k-points may change the gradient by up to a quarter, or by 0.04 × 10²¹ V/m² where it is small.", "The remaining notes are on the crystal's structure and ground state.", "Spin–orbit coupling takes the ground state's density of states at the Fermi level from 0.37 to 0.29 per eV per atom."]}, "run_times": {"this_property": ["r²SCAN+rVV10 single point with electric field gradients, 2 runs (14 atoms, spin-polarised): 27 s (8×8×8 k-mesh) and 29 s (6×6×6 k-mesh) on 16 vCPUs (AMD EPYC).", "r²SCAN+rVV10 single point (14 atoms, 6×6×6 k-mesh, spin-polarised): 36 s on 16 vCPUs (AMD EPYC).", "Together these used 25 vCPU-minutes."]}}